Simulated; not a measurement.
{"formula": "AuInGeS3", "space_group": "Cmcm", "property": "relaxed structure and formation energy", "method": {"name": "r²SCAN", "program": "dft", "known_error": "On compounds other than oxides and halides in our tests, it missed measured formation enthalpies by 0.06 eV per atom and volumes by 1.6% on average. Its competing phases and elements may have used any of our builds. Put on one zero, their energies agreed within 0.13 meV per atom in nine of ten, but about one magnetic run in fifty ended in another state."}, "notes": ["The values with spin–orbit coupling rest on a further run, with no atom moved. All the others leave it out.", "The hull is built from a list of measured and predicted phases of these elements, in the same method. Most of those were relaxed by a learned potential and then loosely by DFT, which in a few left the potential's cell as it was.", "In our tests the cohesive energies of 22 transition metals missed by 0.4 eV per atom on average, and a compound carries its elements' errors in proportion.", "A label such as S1 counts that element's sites, in the structure's order.", "Our list of phases has no other structure of this formula, so none was compared."], "caution": "Some of these results are doubtful; see the notes after them.", "values": {"formation_energy_eV_per_atom": -0.389, "energy_above_hull_meV_per_atom": 81, "cohesive_energy_eV_per_atom": 3.48, "band_gap_eV": 0.91, "gap_is_direct": false, "least_direct_gap_eV": 0.94, "density_g_per_cm3": 6.16, "volume_Å3_per_atom": 21.6, "magnetic_order": "none", "formation_energy_with_spin_orbit_eV_per_atom": -0.384, "band_gap_with_spin_orbit_eV": 0.87, "least_direct_gap_with_spin_orbit_eV": 0.9, "dimensions_of_bonding": 3, "is_polar": false, "nearest_neighbours_Å": {"Au–S": 2.34, "Ge–S": 2.51, "In–S": 2.61}, "neighbours": {"Au": "2 S at 2.34 Å (159° apart) and 2 Ge at 2.84 Å", "In": "6 S (4 at 2.61 and 2 at 2.65 Å) [InS₆ octahedron, angles 83 to 97°]", "Ge": "4 S (2 at 2.51 and 2 at 2.83 Å, the nearest two 97° apart) and 2 Au at 2.84 Å [GeS₄, all to one side, with angles of 81, 97 and 152°]", "S1": "2 Ge at 2.51 Å and 2 In at 2.65 Å", "S2": "1 Au at 2.34 Å, 2 In at 2.61 Å and 1 Ge at 2.83 Å"}, "shortest_distances_of_other_pairs_Å": {"Au–Au": 3.76, "In–In": 3.76, "Ge–Ge": 3.76, "Au–In": 3.85, "In–Ge": 4.0}, "lowest_mixture_of_other_formulas": [{"formula": "In2S3", "space_group": "I4_1/amd", "share_of_atoms": 0.417, "formation_energy_eV_per_atom": -0.767, "structure_is_from": "the Materials Project"}, {"formula": "GeS2", "space_group": "P2_1/c", "share_of_atoms": 0.375, "formation_energy_eV_per_atom": -0.402, "structure_is_from": "the Materials Project"}, {"formula": "Au", "share_of_atoms": 0.167}, {"formula": "Ge", "share_of_atoms": 0.042}], "energy_above_that_mixture_meV_per_atom": 81}, "structure": {"cell": {"a": 3.762, "b": 13.667, "c": 10.082}, "sites": [["Au", "4c", 0, 0.3369, 0.25], ["In", "4a", 0, 0, 0], ["Ge", "4c", 0, 0.6808, 0.25], ["S", "4c", 0, 0.0597, 0.25], ["S", "8f", 0, 0.3684, 0.0223]], "relaxed_in": "r²SCAN", "before_relaxation": {"source": "a calculated one from the Open Quantum Materials Database", "space_group": "Cmcm", "cell": {"a": 3.797, "b": 13.843, "c": 10.123}, "sites": [["Au", "4c", 0, 0.3375, 0.25], ["In", "4a", 0, 0, 0], ["Ge", "4c", 0, 0.6811, 0.25], ["S", "4c", 0, 0.0605, 0.25], ["S", "8f", 0, 0.3691, 0.0215]]}}, "notes_on_the_results": {"notes": ["A learned potential took the relaxation's first steps, and DFT finished it. Its relaxation looked for no distortion of lower symmetry, except any that an order of spins or orbitals brings. A separate calculation of its harmonic phonons, in the same method, gave an imaginary mode. That may mean that the crystal would distort at 0 K. These values are for the structure as given.", "Through its 6 S, In shares edges with 2 In and 4 Ge, and corners with 2 In (In–S–In 144°). Through its 4 S, Ge shares edges with 4 In, and corners with 2 Ge (Ge–S–Ge 97°). That count leaves out Au.", "The formation energy is relative to fcc Au, tetragonal In, diamond Ge and orthorhombic S₈.", "No moments survive from a start with parallel spins.", "The band gap is indirect, from a point near k = (0, 0, 0.25) to Γ. At their nearest, the two edges' k-points lie 0.16 Å⁻¹ apart. The least direct gap lies at Γ. Here k is in the reciprocal axes of the conventional cell.", "At its size, the gap in r²SCAN is typically 20 to 40% too narrow, by our tests, and can be under half the real one."]}, "run_times": {"relaxation_and_ground_state": ["The learned potential PET-MAD, first guess at the structure, which DFT may not use (12 atoms): 12 s on 4 vCPUs (AMD EPYC).", "r²SCAN single point, 4 runs (12 atoms): from 15 s (81 k-points) to 24 s (160 k-points) on 4 vCPUs (AMD EPYC), summing to 81 s.", "r²SCAN relaxation (12 atoms, 96 k-points, 5 steps): 10 s on 16 vCPUs (AMD EPYC).", "r²SCAN single point with band energies (12 atoms, 96 k-points, bands at 99 k-points): 15 s on 16 vCPUs (AMD EPYC).", "r²SCAN single point with band energies (12 atoms, 96 k-points, bands at 11 k-points): 20 s on 4 vCPUs (AMD EPYC).", "r²SCAN+SOC single point with band energies (12 atoms, 81 k-points, bands at 13 k-points): 16 s on 16 vCPUs (AMD EPYC).", "Together these used 18 vCPU-minutes."]}}